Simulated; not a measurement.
{"formula": "Tl2Pd2O7", "space_group": "Fd-3m", "property": "effective masses", "method": {"name": "r²SCAN without spin–orbit coupling or phonons, as the bare bands' conductivity masses, averaged over each edge's carriers at 300 K", "program": "The DFT code and BoltzTraP2 26.3.1", "known_error": "We have no test on the edges of a gap that may lie between d levels, whose masses depend strongly on the functional."}, "notes": ["The distance to the next band is the least at one k-point, among the states within 0.1 eV of the edge.", "Spin–orbit coupling on its heavy atoms can change the masses markedly.", "The remaining notes are on the crystal's structure and ground state.", "In our tests on compounds of Rh, Ir, Pd, Pt or Au with oxygen or a halogen, the gap in r²SCAN was typically 30 to 50% narrower than HSE06's, which may itself be too wide.", "With spin–orbit coupling a gap in r²SCAN is usually too narrow, so it needn't be nearer the real one than the gap without."], "values": {"electron_mass_mₑ": 0.54, "electron_density_of_states_mass_mₑ": 0.51, "effective_density_of_conduction_states_at_300_K_per_cm3": 9.2e+18, "conduction_bottom_at": "Γ", "distance_to_the_next_conduction_band_eV": 0.18, "hole_mass_mₑ": 1.7, "hole_density_of_states_mass_mₑ": 4.1, "effective_density_of_valence_states_at_300_K_per_cm3": 2.1e+20, "valence_top_at": "Γ", "distance_to_the_next_valence_band_eV": 0.0}, "structure": {"origin_choice": 2, "cell": {"a": 10.136}, "sites": [["Tl", "16c", 0, 0, 0], ["Pd", "16d", 0.5, 0.5, 0.5], ["O", "8a", 0.125, 0.125, 0.125], ["O", "48f", 0.4157, 0.125, 0.125]], "relaxed_in": "r²SCAN", "starting_structure": "a calculated one from the Alexandria database"}, "ground_state": {"method": "r²SCAN", "program": "dft", "energy_above_hull_meV_per_atom": 0, "magnetic_order": "none"}, "notes_on_the_results": {"notes": ["Three bands meet at the valence top, to within 5 meV."]}, "run_times": {"this_property": ["r²SCAN single point with band energies, 2 runs (22 atoms, 4×4×4 k-mesh): 19 s (bands at 16 k-points) and 24 s (bands at 34 k-points) on 4 vCPUs (Intel Xeon).", "r²SCAN single point with band energies, 3 runs (22 atoms, 4×4×4 k-mesh): from 17 s (bands at 80 k-points) to 38 s (bands at 320 k-points) on 16 vCPUs (Intel Xeon), summing to 79 s.", "BoltzTraP2, band interpolation and Boltzmann transport (22 atoms, 9 bands, 102 irreducible k-points): 6 s on 4 vCPUs (AMD EPYC).", "Together these used 24 vCPU-minutes."]}}